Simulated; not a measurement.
{"formula": "Rh5Si3", "space_group": "Pbam", "property": "electron–phonon coupling and superconductivity", "method": {"name": "An attempt at harmonic phonons and their coupling to the electrons by linear response in r²SCAN, without spin–orbit coupling", "program": "dft", "known_error": "In our tests, several metals that have been made had an imaginary phonon in PBEsol, and of the 48 that didn't, three had one in r²SCAN."}, "values": {"electron_phonon_coupling_lambda": null, "superconducting_temperature_K": null}, "structure": {"cell": {"a": 5.347, "b": 10.217, "c": 3.868}, "sites": [["Rh", "2a", 0, 0, 0], ["Rh", "4g", 0.1605, 0.2875, 0], ["Rh", "4h", 0.1662, 0.6074, 0.5], ["Si", "2c", 0, 0.5, 0], ["Si", "4h", 0.094, 0.8447, 0.5]], "relaxed_in": "r²SCAN", "starting_structure": "a calculated one from the Materials Project"}, "ground_state": {"method": "r²SCAN", "program": "dft", "energy_above_hull_meV_per_atom": 42, "magnetic_order": "none"}, "notes_on_the_results": {"notes": ["No value is given. In r²SCAN it has an imaginary harmonic phonon, of 1.4i meV at q = (0, 0, 0.33) in the reciprocal axes of the cell that is given, which is small enough to be an error of the meshes or the functional. In that phonon, Rh has 53% of the atoms' mean square displacement and Si 47%. That displacement is 44% along b, 37% along a and 19% along c. Of the mean square motion between Rh and its nearest neighbours (Si), 22% is along the bonds and the rest across them. The interpolated phonons have a larger imaginary one, of 4.7i meV, which may be a real instability or the interpolation's fault. There were 2 runs, in which the phonons' mesh, the k-points and the Fermi surface's mesh stood for supercells of the following widths. At 13, 38 and 103 Å, a calculated phonon was imaginary, at 0.9i meV. At 15, 31 and 93 Å, a calculated phonon was imaginary, at 1.4i meV. No larger mesh was tried, by our limits on a calculation's memory and time."]}, "run_times": {"this_property": ["r²SCAN single point (16 atoms, 48 k-points): 9 s on 4 vCPUs (Intel Xeon).", "r²SCAN single point (16 atoms, 420 k-points): 8 s on 16 vCPUs (AMD EPYC).", "r²SCAN relaxation (16 atoms, 180 k-points, 2 steps): 6 s on 16 vCPUs (AMD EPYC).", "r²SCAN DFPT electron–phonon coupling with its ground state, Boltzmann resistivity and Eliashberg equations, completed despite an imaginary phonon, 2 runs (16 atoms): 1.7 h (216 k-points, 8-point q-mesh, 4,096-point fine k- and q-mesh) and 2.9 h (144 k-points, 18-point q-mesh, 3,888-point fine k- and q-mesh) on 60 vCPUs (Intel Xeon).", "Together these used 277 vCPU-hours."]}}